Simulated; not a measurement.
{"material": "amorphous SiO₂/largely crystalline HfO₂ with an oxide layer of 50% Be and 50% Nb", "family": "dipole layers between amorphous silica and largely crystalline hafnia", "design": {"dopant": "Nb", "codopant": "Be", "share": 50}, "added_cations_1e14_per_cm2": {"Be": 3.63, "Nb": 3.63}, "method": "Learned potentials made this structure. NEP89 quenched the two films, and PET-MAD relaxed them, and then, with every mass set to 25 u, melted the middle of the stack at 5000 K, held it at 3200 K for 4.5 ps, cooled it to 1400 K in 9 ps and then to 100 K, and relaxed it. r²SCAN at 500 eV (PAW, Γ point, dipole correction) then relaxed it for up to 12 steps, towards 0.12 eV/Å. Atoms tagged 0 stayed where the potentials put them, and those tagged 2 moved as one body. The undoped stacks' and crystalline oxides' values were calculated beforehand in the DFT code, with the same PAW files. A threshold shift is the vacuum step of a blank, which is the same stack with a layer of HfO₂, less this stack's.", "check_against_measurements": "This method missed its check: for six elements, differences between mean shifts were 0.32 V off, where 0.25 was allowed and predicting no change gives 0.44. That supports a large change's direction, and not its size. The other quantities are unchecked. No measured shift was compared for Be. No measured shift was compared for Nb.", "limits": "There is no silicon channel, gate metal or fixed charge, and the layer was put at the interface by hand. The potentials have no explicit long-range electrostatics. PET-MAD's energies favour large dipoles more than r²SCAN's do, so it probably exaggerates differences between layers. The slab's free faces can set its gap. The melt's height is fixed by an assumed volume for each oxide, which the added thickness mostly repeats.", "note": "This is one small glass. Its step scatters from glass to glass by 0.6 to 1.2 V, depending on the layer, so only the mean of many is a prediction. A state's shares are as the DFT code divides it among the atoms, and another division would give other shares.", "zero_of_the_shifts": "The blank only adds HfO₂ to HfO₂, which should shift nothing, yet its vacuum step lies 0.26 ± 0.05 V from that of the stack with no layer, for an unknown cause. So the zero of these shifts is unsure by about that much, and those from the blank were mostly more negative than the measured ones. This layer's mean shift is negative from the blank and positive from the stack with no layer, so the calculation doesn't show which way it moves a threshold.", "threshold_shift_of_all_cells_V": {"mean": -0.103, "standard_error": 0.074, "cells": 126, "mean_from_the_stack_with_no_layer": 0.166}, "r2SCAN": {"vacuum_step_hafnia_less_silica_eV": -1.241, "slab_gap_eV": 3.047, "highest_filled_state_shares": {"O": 0.95, "Si": 0.0, "Hf": 0.05, "Be": 0.0, "Nb": 0.0}, "lowest_empty_state_shares": {"O": 0.32, "Si": 0.01, "Hf": 0.04, "Be": 0.0, "Nb": 0.63}, "threshold_shift_V": -0.098, "largest_force_left_eV_per_angstrom": 0.093, "dopants": {"Be": {"effective_coordination_number": 3.23, "oxygen_bond_angstrom": 1.57, "share_of_its_oxygens_on_Si": 0.31, "share_of_its_oxygens_on_Hf": 0.62}, "Nb": {"effective_coordination_number": 4.77, "oxygen_bond_angstrom": 1.923, "share_of_its_oxygens_on_Si": 0.42, "share_of_its_oxygens_on_Hf": 0.42}}, "Si_O_Si_bridges": 41, "oxygens_on_one_Si": 13, "O_O_bonds": 0}, "structure_from_the_learned_potentials": {"cell_angstrom": [10.5, 10.5, 29.0], "elements": "O Si O O O O Si O O O Si O O O Si O O Si O Si O Si O O O Si O Si Si O Si Si O O O O Si O O O O O Si O O O O O Si Si Si Si O O O O O O O O Si O O Si Si Si O O Si O Si O Hf O O O Hf Hf Hf O O O Hf Hf O O O Hf Hf O O Hf O O O O Hf O O Hf Hf Hf O O O O O O Hf O Hf O O O O O Hf O Hf Hf O Hf O Hf O O O O O O Hf O Hf O O O O O Hf Hf O O O O O O O O O Be Nb O O Nb O Be O Be O O Be O Nb Nb O O", "tags": "1010111101100101101110101000101111011100001000010010101001000001011011002222222111221221121211111221122211222111212121212121212122112212121112111111111111111111111111", "positions_angstrom": [[7.308, 1.65, 14.563], [9.276, 6.598, 8.955], [1.347, 10.333, 10.564], [2.996, 5.014, 5.238], [7.289, 1.708, 11.694], [8.132, 8.556, 12.488], [9.728, 5.86, 11.673], [10.381, 0.464, 12.775], [1.563, 6.036, 6.969], [8.752, 6.23, 10.426], [0.242, 0.833, 11.231], [9.256, 2.443, 7.522], [2.486, 1.594, 8.962], [6.284, 10.212, 13.03], [8.118, 1.306, 7.411], [9.37, 0.778, 10.377], [3.63, 6.307, 11.704], [5.619, 5.34, 8.509], [3.662, 0.628, 11.411], [2.802, 0.341, 10.018], [8.833, 5.767, 13.037], [3.418, 9.474, 7.492], [5.09, 1.933, 13.284], [8.483, 7.932, 8.436], [3.605, 0.084, 14.245], [4.455, 5.193, 5.94], [5.246, 6.572, 5.578], [1.819, 4.564, 6.305], [6.667, 1.28, 13.159], [4.248, 5.209, 7.598], [3.59, 1.118, 12.971], [1.105, 3.698, 10.341], [9.808, 2.282, 16.456], [0.166, 4.66, 11.235], [0.328, 7.123, 8.901], [3.53, 8.108, 13.428], [0.014, 10.396, 14.304], [2.584, 4.345, 10.228], [0.644, 3.569, 8.809], [4.739, 2.2, 7.655], [10.146, 8.079, 6.527], [4.772, 8.794, 6.916], [6.724, 9.141, 11.886], [6.522, 4.073, 7.989], [7.016, 1.912, 6.377], [3.622, 9.763, 9.094], [6.17, 6.789, 8.036], [7.09, 9.89, 10.516], [5.922, 2.996, 6.898], [5.887, 7.631, 6.663], [7.757, 0.851, 10.341], [8.675, 8.676, 7.011], [2.471, 2.184, 13.247], [8.685, 10.321, 7.059], [0.903, 2.292, 11.093], [0.257, 4.085, 6.202], [2.465, 3.141, 6.826], [4.078, 4.202, 14.596], [2.119, 8.528, 7.345], [7.323, 1.287, 8.826], [10.026, 3.853, 7.655], [3.101, 0.407, 6.759], [5.366, 3.873, 5.638], [4.557, 7.283, 12.595], [0.922, 7.451, 7.408], [4.961, 3.659, 13.416], [5.529, 8.135, 11.587], [9.201, 5.213, 8.056], [3.896, 4.935, 10.935], [5.206, 5.208, 10.025], [3.167, 1.871, 7.507], [7.318, 8.254, 6.173], [9.75, 2.425, 22.233], [8.395, 9.429, 23.693], [3.144, 5.925, 23.703], [8.394, 5.925, 23.695], [9.763, 5.924, 22.226], [7.093, 4.172, 23.332], [9.762, 9.426, 22.224], [9.409, 4.168, 18.075], [4.2, 2.377, 20.09], [6.604, 7.465, 18.531], [1.848, 7.675, 23.333], [7.1, 7.676, 23.324], [1.774, 9.463, 19.868], [8.336, 0.689, 21.743], [5.945, 2.427, 23.761], [0.13, 2.374, 18.374], [8.232, 7.77, 19.664], [3.086, 4.168, 21.752], [9.448, 0.378, 18.053], [1.84, 0.677, 23.34], [1.096, 3.727, 14.97], [4.309, 9.43, 20.058], [1.544, 7.74, 17.997], [1.369, 4.039, 17.79], [5.573, 9.266, 18.33], [0.692, 2.425, 23.762], [5.615, 4.173, 21.948], [2.837, 4.43, 16.127], [2.93, 4.054, 19.583], [4.51, 5.926, 22.23], [0.367, 4.173, 21.95], [5.955, 5.93, 23.753], [6.718, 10.215, 17.014], [9.471, 6.161, 20.05], [3.099, 7.677, 21.749], [5.614, 0.679, 21.948], [4.498, 2.427, 22.24], [8.346, 4.343, 15.255], [3.038, 0.708, 19.659], [4.308, 5.933, 20.015], [5.956, 9.424, 23.754], [8.186, 7.18, 14.951], [5.625, 7.677, 21.936], [10.44, 5.914, 16.384], [7.093, 0.678, 23.332], [9.603, 2.193, 20.071], [4.51, 9.427, 22.232], [0.304, 9.358, 18.503], [3.136, 2.428, 23.721], [2.906, 7.626, 19.649], [8.337, 4.166, 21.744], [8.054, 1.007, 16.322], [0.703, 5.929, 23.757], [1.774, 5.842, 19.7], [3.144, 9.428, 23.704], [4.054, 0.284, 17.819], [0.366, 0.68, 21.949], [3.085, 0.689, 21.754], [5.476, 5.76, 18.193], [7.588, 2.134, 18.228], [1.842, 4.172, 23.339], [8.387, 2.427, 23.712], [6.872, 4.689, 18.834], [0.377, 7.676, 21.94], [6.062, 5.71, 16.201], [8.35, 7.678, 21.739], [8.192, 0.757, 19.619], [0.168, 5.982, 18.415], [9.522, 9.441, 20.118], [0.702, 9.423, 23.756], [3.99, 4.324, 17.87], [9.525, 7.809, 18.125], [6.993, 9.636, 19.727], [1.144, 0.788, 15.047], [9.154, 10.346, 15.15], [1.747, 2.328, 19.647], [4.364, 3.809, 11.953], [7.901, 3.681, 18.467], [2.8, 0.446, 16.341], [0.063, 7.17, 12.154], [2.813, 6.303, 16.15], [6.971, 5.679, 14.628], [2.851, 9.016, 15.953], [1.742, 2.295, 14.581], [2.968, 2.216, 15.932], [2.809, 7.653, 16.837], [5.68, 6.579, 13.554], [4.11, 7.744, 17.968], [3.314, 9.073, 14.466], [0.334, 8.791, 14.226], [9.371, 7.726, 13.583], [9.991, 4.18, 15.96], [1.48, 0.55, 17.782], [6.486, 4.091, 13.554]]}, "structure_after_r2SCAN": {"cell_angstrom": [10.5, 10.5, 29.0], "elements": "O Si O O O O Si O O O Si O O O Si O O Si O Si O Si O O O Si O Si Si O Si Si O O O O Si O O O O O Si O O O O O Si Si Si Si O O O O O O O O Si O O Si Si Si O O Si O Si O Hf O O O Hf Hf Hf O O O Hf Hf O O O Hf Hf O O Hf O O O O Hf O O Hf Hf Hf O O O O O O Hf O Hf O O O O O Hf O Hf Hf O Hf O Hf O O O O O O Hf O Hf O O O O O Hf Hf O O O O O O O O O Be Nb O O Nb O Be O Be O O Be O Nb Nb O O", "tags": "1010111101100101101110101000101111011100001000010010101001000001011011002222222111221221121211111221122211222111212121212121212122112212121112111111111111111111111111", "positions_angstrom": [[7.4, 1.589, 14.503], [9.276, 6.598, 8.955], [1.386, 10.314, 10.578], [2.996, 5.014, 5.238], [7.338, 1.663, 11.657], [8.208, 8.54, 12.489], [9.693, 5.828, 11.666], [10.394, 0.469, 12.748], [1.563, 6.036, 6.969], [8.74, 6.251, 10.423], [0.267, 0.818, 11.206], [9.256, 2.443, 7.522], [2.486, 1.594, 8.962], [6.32, 10.161, 12.974], [8.118, 1.306, 7.411], [9.415, 0.75, 10.323], [3.7, 6.211, 11.806], [5.619, 5.34, 8.509], [3.735, 0.617, 11.368], [2.823, 0.344, 10.014], [8.795, 5.757, 13.02], [3.418, 9.474, 7.492], [5.171, 1.896, 13.26], [8.483, 7.932, 8.436], [3.692, 0.07, 14.2], [4.455, 5.193, 5.94], [5.246, 6.572, 5.578], [1.819, 4.564, 6.305], [6.729, 1.22, 13.116], [4.248, 5.209, 7.598], [3.666, 1.1, 12.924], [1.09, 3.689, 10.345], [9.937, 2.241, 16.382], [0.088, 4.599, 11.225], [0.328, 7.123, 8.901], [3.644, 8.138, 13.36], [0.1, 10.375, 14.256], [2.556, 4.365, 10.274], [0.644, 3.569, 8.809], [4.739, 2.2, 7.655], [10.146, 8.079, 6.527], [4.772, 8.794, 6.916], [6.799, 9.084, 11.849], [6.522, 4.073, 7.989], [7.016, 1.912, 6.377], [3.622, 9.763, 9.094], [6.17, 6.789, 8.036], [7.168, 9.836, 10.48], [5.922, 2.996, 6.898], [5.887, 7.631, 6.663], [7.8, 0.81, 10.313], [8.675, 8.676, 7.011], [2.537, 2.151, 13.185], [8.685, 10.321, 7.059], [0.925, 2.275, 11.08], [0.257, 4.085, 6.202], [2.465, 3.141, 6.826], [4.181, 4.178, 14.505], [2.119, 8.528, 7.345], [7.323, 1.287, 8.826], [10.026, 3.853, 7.655], [3.101, 0.407, 6.759], [5.366, 3.873, 5.638], [4.659, 7.247, 12.588], [0.922, 7.451, 7.408], [5.06, 3.618, 13.33], [5.635, 8.04, 11.535], [9.201, 5.213, 8.056], [3.914, 4.89, 10.946], [5.191, 5.227, 10.015], [3.167, 1.871, 7.507], [7.318, 8.254, 6.173], [9.916, 2.388, 22.146], [8.561, 9.392, 23.607], [3.31, 5.888, 23.617], [8.56, 5.888, 23.608], [9.928, 5.887, 22.14], [7.259, 4.136, 23.246], [9.928, 9.389, 22.138], [9.552, 4.132, 18.005], [4.353, 2.339, 19.999], [6.753, 7.416, 18.461], [2.014, 7.638, 23.247], [7.266, 7.639, 23.238], [1.931, 9.428, 19.785], [8.502, 0.652, 21.656], [6.111, 2.39, 23.675], [0.274, 2.335, 18.295], [8.396, 7.731, 19.577], [3.252, 4.131, 21.666], [9.589, 0.334, 17.971], [2.006, 0.64, 23.254], [1.216, 3.696, 14.908], [4.473, 9.391, 19.972], [1.693, 7.693, 17.934], [1.498, 4.013, 17.702], [5.732, 9.209, 18.26], [0.858, 2.388, 23.676], [5.781, 4.136, 21.862], [2.951, 4.418, 16.048], [3.082, 4.019, 19.503], [4.676, 5.889, 22.144], [0.532, 4.136, 21.863], [6.12, 5.894, 23.666], [6.845, 10.195, 16.951], [9.637, 6.129, 19.959], [3.265, 7.64, 21.662], [5.78, 0.642, 21.862], [4.664, 2.39, 22.153], [8.449, 4.266, 15.188], [3.187, 0.68, 19.584], [4.471, 5.902, 19.934], [6.122, 9.387, 23.668], [8.293, 7.141, 14.965], [5.791, 7.64, 21.85], [10.557, 5.871, 16.298], [7.259, 0.641, 23.245], [9.757, 2.156, 19.987], [4.676, 9.39, 22.146], [0.457, 9.326, 18.429], [3.302, 2.391, 23.635], [3.068, 7.588, 19.564], [8.503, 4.129, 21.658], [8.172, 0.991, 16.263], [0.869, 5.892, 23.67], [1.933, 5.799, 19.62], [3.31, 9.391, 23.618], [4.194, 0.249, 17.741], [0.532, 0.643, 21.863], [3.251, 0.652, 21.667], [5.646, 5.699, 18.131], [7.742, 2.107, 18.167], [2.007, 4.136, 23.253], [8.553, 2.39, 23.626], [7.026, 4.639, 18.805], [0.543, 7.639, 21.853], [6.198, 5.592, 16.147], [8.516, 7.641, 21.653], [8.348, 0.714, 19.544], [0.326, 5.944, 18.333], [9.685, 9.402, 20.035], [0.868, 9.386, 23.669], [4.121, 4.305, 17.779], [9.674, 7.782, 18.04], [7.156, 9.591, 19.639], [1.239, 0.753, 14.996], [9.255, 10.28, 15.122], [1.903, 2.303, 19.554], [4.45, 3.704, 11.862], [8.063, 3.641, 18.422], [2.936, 0.418, 16.289], [0.093, 7.086, 12.168], [2.921, 6.284, 16.065], [7.089, 5.625, 14.56], [2.935, 8.994, 15.889], [1.848, 2.253, 14.543], [3.085, 2.181, 15.842], [2.942, 7.625, 16.773], [5.781, 6.58, 13.57], [4.251, 7.71, 17.87], [3.357, 9.071, 14.4], [0.458, 8.783, 14.135], [9.446, 7.711, 13.592], [10.099, 4.135, 15.893], [1.623, 0.534, 17.726], [6.582, 4.061, 13.445]]}, "run_times": ["melt and quench of 2 cells with the learned potential PET-MAD, 64 runs (166 atoms): 3,505 to 8,430 s each on 4 vCPUs (AMD EPYC).", "r²SCAN relaxation, 128 runs (166 atoms): 115 to 928 s each on 16 vCPUs (AMD EPYC, Intel Xeon).", "HSE06 single point, 4 runs (166 atoms): 408 to 660 s each on 16 vCPUs (AMD EPYC, Intel Xeon)."]}